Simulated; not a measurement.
{"formula": "Sr2Pd4Al5", "space_group": "Pnma", "property": "relaxed structure and formation energy", "method": {"name": "r²SCAN", "program": "dft", "known_error": "On alloys and other crystals with few anions or none in our tests, it missed measured formation enthalpies by 0.05 eV per atom and volumes by 1.5% on average. Its competing phases and elements may have used one too. Put on one zero, their energies agreed within 0.13 meV per atom in nine of ten, but about one magnetic run in fifty ended in another state."}, "notes": ["A learned potential took the relaxation's first steps, and DFT finished it. No distortion of lower symmetry was looked for, except any that an order of spins or orbitals brings, so the crystal may be unstable against one.", "The hull is built from a list of measured and predicted phases of these elements, in the same method. Most of those were relaxed by a learned potential and then loosely by DFT, which in a few left the potential's cell as it was.", "In our tests the cohesive energies of 22 transition metals missed by 0.4 eV per atom on average, and a compound carries its elements' errors in proportion.", "The states at the Fermi level are averaged over about 0.1 eV.", "A label such as Sr1 counts that element's sites, in the structure's order.", "Our list of phases has no other structure of this formula, so none was compared."], "structure": {"cell": {"a": 18.235, "b": 4.324, "c": 11.009}, "sites": [["Sr", "4c", 0.0071, 0.25, 0.2397], ["Sr", "4c", 0.3076, 0.25, 0.6676], ["Pd", "4c", 0.1372, 0.25, 0.722], ["Pd", "4c", 0.2438, 0.25, 0.9357], ["Pd", "4c", 0.4094, 0.25, 0.9212], ["Pd", "4c", 0.4521, 0.25, 0.5142], ["Al", "4c", 0.0463, 0.25, 0.5426], ["Al", "4c", 0.1009, 0.25, 0.9507], ["Al", "4c", 0.1783, 0.25, 0.4362], ["Al", "4c", 0.326, 0.25, 0.3595], ["Al", "4c", 0.3362, 0.25, 0.1094]], "relaxed_in": "r²SCAN", "before_relaxation": {"source": "a calculated one from the Materials Project", "space_group": "Pnma", "cell": {"a": 18.31, "b": 4.322, "c": 11.139}, "sites": [["Sr", "4c", 0.0077, 0.25, 0.2393], ["Sr", "4c", 0.3065, 0.25, 0.6662], ["Pd", "4c", 0.1359, 0.25, 0.725], ["Pd", "4c", 0.2443, 0.25, 0.9353], ["Pd", "4c", 0.4092, 0.25, 0.9199], ["Pd", "4c", 0.4515, 0.25, 0.5151], ["Al", "4c", 0.0465, 0.25, 0.5444], ["Al", "4c", 0.1012, 0.25, 0.9525], ["Al", "4c", 0.1776, 0.25, 0.4288], ["Al", "4c", 0.3266, 0.25, 0.358], ["Al", "4c", 0.3373, 0.25, 0.109]]}}, "values": {"formation_energy_eV_per_atom": -0.77, "energy_above_hull_meV_per_atom": 0, "cohesive_energy_eV_per_atom": 4.22, "band_gap_eV": 0.0, "states_at_fermi_level_per_eV_per_atom": 0.33, "unenhanced_sommerfeld_coefficient_mJ_per_K2_per_mol_of_atoms": 0.79, "density_g_per_cm3": 5.63, "volume_Å3_per_atom": 19.73, "magnetic_order": "none", "dimensions_of_bonding": 3, "is_polar": false, "nearest_neighbours_Å": {"Pd–Al": 2.47, "Sr–Pd": 2.97}, "neighbours": {"Sr1": "7 Pd at 2.97 to 3.43 Å and 9 Al at 3.37 to 3.80 Å", "Sr2": "6 Pd at 3.13 to 3.47 Å and 8 Al at 3.41 to 3.67 Å", "Pd1 and Pd3": "6 Al at 2.47 to 2.72 Å, 1 Pd at 3.02 to 3.05 Å and 3 Sr at 3.17 to 3.43 Å [more Al from 3.23 Å]", "Pd2": "6 Al at 2.55 to 2.64 Å, 2 Pd at 3.02 and 3.05 Å and 3 Sr (1 at 3.17 and 2 at 3.47 Å)", "Pd4": "4 Al (2 at 2.47, 1 at 2.74 and 1 at 2.86 Å), 2 Pd at 2.80 Å and 4 Sr (1 at 2.97, 1 at 3.13 and 2 at 3.38 Å)", "Al1": "4 Pd (1 at 2.53, 1 at 2.58 and 2 at 2.67 Å), 5 Al (1 at 2.68, 2 at 2.90 and 2 at 3.13 Å) and 3 Sr (2 at 3.37 and 1 at 3.41 Å) [distorted cuboctahedron]", "Al2": "5 Pd at 2.47 to 2.74 Å, 2 Al at 2.73 Å and 5 Sr (2 at 3.60, 1 at 3.61 and 2 at 3.63 Å) [distorted icosahedron]", "Al3": "4 Pd (2 at 2.59 and 2 at 2.69 Å), 4 Al (1 at 2.68, 1 at 2.82 and 2 at 2.89 Å) and 4 Sr (1 at 3.47, 2 at 3.67 and 1 at 3.80 Å) [1 more Pd at 3.23 Å]", "Al4": "5 Pd (2 at 2.64, 2 at 2.72 and 1 at 2.86 Å), 4 Al (2 at 2.73, 1 at 2.76 and 1 at 2.82 Å) and 2 Sr at 3.41 and 3.48 Å", "Al5": "4 Pd (1 at 2.47, 2 at 2.54 and 1 at 2.55 Å), 5 Al (1 at 2.76, 2 at 2.89 and 2 at 3.13 Å) and 3 Sr (2 at 3.46 and 1 at 3.53 Å)"}, "lowest_mixture_of_other_formulas": [{"formula": "SrPdAl2", "space_group": "Cmcm", "share_of_atoms": 0.545, "formation_energy_eV_per_atom": -0.665, "structure_is_by_analogy": true}, {"formula": "SrPd3Al2", "space_group": "P6/mmm", "share_of_atoms": 0.273, "formation_energy_eV_per_atom": -0.858, "structure_is_by_analogy": true}, {"formula": "PdAl", "space_group": "P2_13", "share_of_atoms": 0.182, "formation_energy_eV_per_atom": -0.926, "structure_is_from": "the Materials Project"}], "energy_above_that_mixture_meV_per_atom": -6}, "notes_on_the_results": {"notes": ["The formation energy is relative to fcc Sr (ferromagnetic in r²SCAN, unlike the real metal; the moments lower it by about 8 meV per atom), fcc Pd (ferromagnetic in r²SCAN, unlike the real metal; the moments lower it by about 10 meV per atom) and fcc Al.", "The relaxed crystal is itself among the listed phases, one from the Materials Project, and the Materials Project or the COD lists a sample in its space group.", "No lower state came from starting with parallel or opposed spins."]}, "run_times": {"relaxation_and_ground_state": ["The learned potential PET-MAD, first guess at the structure, which DFT may not use (44 atoms): 13 s on 4 vCPUs (AMD EPYC).", "r²SCAN single point, 16 runs: from 22 s (44 atoms, 42 k-points, light settings) to 1.8 min (88 atoms, 24 k-points, spin-polarised, light settings) on 16 vCPUs (AMD EPYC), summing to 13 min.", "r²SCAN relaxation (44 atoms, 48 k-points, 5 steps): 63 s on 16 vCPUs (AMD EPYC).", "r²SCAN single point with band energies (44 atoms, 60 k-points, bands at 84 k-points): 84 s on 16 vCPUs (AMD EPYC).", "Together these used 4.1 vCPU-hours."]}}